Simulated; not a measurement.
{"formula": "Rb3Na2ReO6", "space_group": "C2/m", "property": "spin–orbit splittings at the band edges", "method": {"name": "r²SCAN with spin–orbit coupling", "program": "dft", "known_error": "In our tests on 11 semiconductors with no atom heavier than tellurium, r²SCAN's split-off energies were typically 5% under the measured ones (in Carrier and Wei, arXiv:cond-mat/0403409), while its gaps are usually too narrow, and its spin splittings have had only one test against measurement (Sakano et al., arXiv:1205.3005)."}, "notes": ["The bands, and so the gap, were made self-consistent with spin–orbit coupling, with no atom moved.", "The crystal has an inversion, which with time reversal keeps every level twofold, so no band's spins are split.", "Coordinates of k are in the reciprocal axes of the conventional cell.", "The remaining notes are on the crystal's structure and ground state.", "The gap in r²SCAN is typically 20 to 30% too narrow, by our tests."], "structure": {"cell": {"a": 6.511, "b": 11.657, "c": 5.763, "beta": 104.86}, "sites": [["Rb", "2a", 0, 0, 0], ["Rb", "4h", 0, 0.174, 0.5], ["Na", "4g", 0, 0.3804, 0], ["Re", "2d", 0, 0.5, 0.5], ["O", "4i", 0.3086, 0, 0.7002], ["O", "8j", 0.1616, 0.3851, 0.6973]], "relaxed_in": "r²SCAN", "starting_structure": "a calculated one from the Open Quantum Materials Database"}, "values": {"r²SCAN_gap_without_the_coupling_eV": 2.65, "r²SCAN_gap_with_the_coupling_eV": 2.58, "valence_top_at": "near k = (0, 0.01, 0.5)", "conduction_bottom_at": "zone-boundary point k = (0.5, 0.5, −0.5)", "valence_spin_splitting_meV": 0, "valence_spin_splitting_coefficient_α_eV_Å": 0, "conduction_spin_splitting_meV": 0, "conduction_spin_splitting_coefficient_α_eV_Å": 0}, "ground_state": {"method": "r²SCAN", "program": "dft", "energy_above_hull_meV_per_atom": 37, "magnetic_order": "none"}, "notes_on_the_results": {"notes": ["Without the coupling, neither edge is a threefold level that lies clear of the other bands, so no split-off energy is given."]}, "run_times": {"this_property": ["r²SCAN+SOC single point with band energies (12 atoms, 45 k-points, with a search for the band edges over many further k-points): 7 s on 16 vCPUs (AMD EPYC)."]}}